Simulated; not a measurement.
{"material": "amorphous SiO₂/largely crystalline HfO₂ with an oxide layer of 50% Mg and 50% Ti", "family": "dipole layers between amorphous silica and largely crystalline hafnia", "design": {"dopant": "Mg", "codopant": "Ti", "share": 50}, "added_cations_1e14_per_cm2": {"Mg": 3.63, "Ti": 3.63}, "method": "Learned potentials made this structure. NEP89 quenched the two films, and PET-MAD relaxed them, and then, with every mass set to 25 u, melted the middle of the stack at 5000 K, held it at 3200 K for 4.5 ps, cooled it to 1400 K in 9 ps and then to 100 K, and relaxed it. r²SCAN at 500 eV (PAW, Γ point, dipole correction) then relaxed it for up to 12 steps, towards 0.12 eV/Å. Atoms tagged 0 stayed where the potentials put them, and those tagged 2 moved as one body. The undoped stacks' and crystalline oxides' values were calculated beforehand in the DFT code, with the same PAW files. A threshold shift is the vacuum step of a blank, which is the same stack with a layer of HfO₂, less this stack's.", "check_against_measurements": "This method missed its check: for six elements, differences between mean shifts were 0.32 V off, where 0.25 was allowed and predicting no change gives 0.44. That supports a large change's direction, and not its size. The other quantities are unchecked. Measured with Ti alone, in other stacks: about +0.25 V for 1 nm of its oxide (Maeng et al., Applied Physics Letters 96, 082905, 2010).", "limits": "There is no silicon channel, gate metal or fixed charge, and the layer was put at the interface by hand. The potentials have no explicit long-range electrostatics. PET-MAD's energies favour large dipoles more than r²SCAN's do, so it probably exaggerates differences between layers. The slab's free faces can set its gap. The melt's height is fixed by an assumed volume for each oxide, which the added thickness mostly repeats.", "note": "This is one small glass. Its step scatters from glass to glass by 0.6 to 1.2 V, depending on the layer, so only the mean of many is a prediction. A state's shares are as the DFT code divides it among the atoms, and another division would give other shares.", "zero_of_the_shifts": "The blank only adds HfO₂ to HfO₂, which should shift nothing, yet its vacuum step lies 0.26 ± 0.05 V from that of the stack with no layer, for an unknown cause. So the zero of these shifts is unsure by about that much, and those from the blank were mostly more negative than the measured ones. This layer's mean shift is negative from the blank and positive from the stack with no layer, so the calculation doesn't show which way it moves a threshold.", "threshold_shift_of_all_cells_V": {"mean": -0.203, "standard_error": 0.084, "cells": 128, "mean_from_the_stack_with_no_layer": 0.062}, "r2SCAN": {"vacuum_step_hafnia_less_silica_eV": -1.036, "slab_gap_eV": 2.886, "highest_filled_state_shares": {"Si": 0.0, "O": 0.95, "Hf": 0.05, "Mg": 0.0, "Ti": 0.0}, "lowest_empty_state_shares": {"Si": 0.01, "O": 0.21, "Hf": 0.02, "Mg": 0.0, "Ti": 0.76}, "threshold_shift_V": -0.36, "largest_force_left_eV_per_angstrom": 0.103, "dopants": {"Mg": {"effective_coordination_number": 3.85, "oxygen_bond_angstrom": 1.982, "share_of_its_oxygens_on_Si": 0.57, "share_of_its_oxygens_on_Hf": 0.5}, "Ti": {"effective_coordination_number": 4.12, "oxygen_bond_angstrom": 1.854, "share_of_its_oxygens_on_Si": 0.44, "share_of_its_oxygens_on_Hf": 0.56}}, "Si_O_Si_bridges": 41, "oxygens_on_one_Si": 14, "O_O_bonds": 0}, "structure_from_the_learned_potentials": {"cell_angstrom": [10.5, 10.5, 28.0], "elements": "Si O O Si O O O O O O O O O O Si O O O O Si O Si O Si O O O Si O O Si O Si Si O O O O O Si O O Si Si Si Si Si O O O O O O Si Si O O O Si Si Si Si O O O O O O Si Si O O O O Hf O O Hf Hf O O Hf O O O O O Hf Hf O O Hf Hf O O Hf O O O O O Hf O O O Hf Hf Hf O O Hf O O O Hf O O O O O O O O Hf O Hf Hf Hf Hf O O O O O O O O Hf Hf Hf Hf O O O O Mg O Ti Ti O O O O Mg O Mg Ti O Mg O Ti O O O", "tags": "10011111001101001000000010101101100110010001010000011001001111001111100122122122222111111222112121112121222112121222112211221121211122121222111111111111111111111111", "positions_angstrom": [[6.132, 4.526, 9.29], [6.033, 1.217, 6.09], [3.886, 8.082, 8.406], [4.408, 4.392, 11.833], [0.088, 1.05, 14.692], [1.355, 9.324, 12.136], [10.244, 10.089, 10.102], [1.215, 1.353, 11.616], [4.447, 2.524, 7.817], [1.002, 2.716, 5.054], [3.924, 8.927, 13.208], [7.841, 1.592, 10.429], [8.086, 0.843, 7.776], [1.478, 7.646, 9.534], [3.244, 1.565, 8.346], [6.092, 9.52, 7.622], [3.727, 5.804, 12.218], [9.304, 9.105, 7.825], [6.905, 5.936, 5.819], [1.547, 9.244, 5.657], [5.449, 5.414, 8.069], [9.769, 4.477, 8.286], [0.288, 3.91, 7.186], [2.596, 6.413, 5.78], [7.727, 9.252, 10.195], [10.462, 9.365, 5.378], [9.452, 7.511, 9.997], [6.982, 0.121, 6.792], [5.572, 4.139, 12.917], [4.9, 4.155, 10.323], [2.14, 1.703, 5.668], [9.241, 3.077, 8.884], [9.667, 10.291, 14.243], [4.805, 9.402, 8.593], [7.857, 9.764, 5.724], [6.712, 3.124, 8.613], [6.148, 7.664, 11.68], [8.753, 5.523, 7.596], [1.642, 5.239, 5.182], [2.746, 1.882, 11.463], [5.622, 3.816, 5.918], [9.032, 7.354, 5.761], [8.516, 5.862, 6.032], [0.409, 10.451, 11.536], [4.952, 2.414, 6.266], [1.575, 1.197, 15.449], [9.152, 8.893, 6.19], [4.192, 6.049, 5.761], [2.104, 0.169, 5.116], [2.278, 7.878, 5.075], [9.487, 4.816, 5.171], [2.944, 1.899, 9.872], [5.109, 0.309, 14.554], [5.515, 5.344, 6.433], [2.284, 7.912, 8.158], [5.167, 9.578, 10.129], [2.138, 6.531, 7.335], [2.01, 1.713, 7.304], [9.168, 9.037, 9.449], [4.698, 10.359, 13.064], [0.36, 6.657, 10.201], [7.947, 2.123, 8.883], [3.814, 0.082, 8.184], [1.738, 9.137, 7.261], [0.127, 5.269, 9.41], [9.542, 0.186, 12.542], [7.285, 5.251, 10.087], [2.999, 3.424, 11.997], [6.367, 9.138, 11.106], [0.465, 4.179, 5.596], [3.65, 2.209, 5.319], [9.457, 6.654, 15.669], [7.254, 10.083, 22.88], [2.006, 3.072, 22.898], [4.824, 3.09, 17.457], [2.006, 10.076, 22.885], [4.449, 6.568, 22.946], [10.276, 6.565, 17.406], [5.878, 3.072, 21.406], [9.693, 3.075, 22.944], [7.253, 3.079, 22.874], [0.633, 10.077, 21.414], [9.695, 6.579, 22.937], [0.921, 6.533, 19.331], [9.224, 0.921, 18.043], [0.984, 10.169, 19.346], [0.792, 2.888, 19.19], [6.74, 1.162, 15.116], [6.331, 4.612, 14.709], [2.006, 6.579, 22.896], [4.449, 3.066, 22.941], [0.635, 3.078, 21.423], [2.298, 4.943, 18.762], [6.528, 1.069, 17.108], [10.018, 4.826, 21.128], [5.041, 10.096, 17.718], [2.042, 8.324, 20.934], [5.287, 6.265, 14.953], [9.625, 3.11, 16.038], [0.584, 4.773, 14.124], [7.29, 8.326, 20.929], [10.12, 6.847, 13.86], [10.016, 8.328, 21.122], [3.922, 1.301, 17.356], [2.045, 4.829, 20.941], [8.548, 8.327, 22.511], [3.298, 1.319, 22.519], [7.517, 1.411, 18.879], [6.347, 4.834, 16.99], [7.292, 4.834, 20.925], [2.302, 1.256, 18.813], [4.449, 10.069, 22.944], [3.641, 4.69, 16.897], [9.695, 10.077, 22.937], [8.545, 1.327, 22.508], [7.289, 1.327, 20.922], [1.212, 1.396, 17.064], [1.88, 7.157, 14.078], [10.017, 1.33, 21.124], [4.762, 1.32, 21.122], [6.22, 10.281, 19.274], [10.493, 8.916, 14.289], [4.767, 4.823, 21.131], [3.298, 8.318, 22.52], [3.402, 9.845, 18.791], [4.952, 6.459, 17.221], [8.545, 4.826, 22.511], [1.938, 8.404, 18.843], [5.879, 10.072, 21.411], [8.279, 4.781, 14.239], [9.694, 3.056, 12.355], [2.278, 10.264, 15.084], [2.042, 1.331, 20.934], [4.765, 8.32, 21.128], [6.073, 3.021, 19.12], [7.255, 6.578, 22.89], [8.579, 3.256, 18.645], [0.636, 6.577, 21.419], [5.884, 6.573, 21.416], [3.301, 4.82, 22.524], [7.369, 4.967, 18.811], [5.839, 6.288, 19.084], [3.263, 6.747, 18.361], [8.691, 6.291, 18.498], [0.814, 8.22, 17.272], [4.841, 7.142, 13.144], [6.178, 10.228, 12.323], [9.596, 3.604, 14.282], [8.5, 1.855, 12.112], [5.198, 8.373, 16.853], [7.727, 2.238, 13.724], [5.644, 2.902, 15.493], [0.603, 6.33, 11.741], [1.948, 4.29, 15.654], [3.327, 3.164, 18.935], [1.901, 5.265, 12.644], [2.025, 8.892, 13.828], [8.22, 10.307, 14.886], [7.813, 6.676, 11.176], [2.263, 2.542, 14.978], [10.064, 2.473, 17.761], [0.97, 4.896, 17.244], [8.642, 7.187, 12.787], [3.774, 0.918, 12.254]]}, "structure_after_r2SCAN": {"cell_angstrom": [10.5, 10.5, 28.0], "elements": "Si O O Si O O O O O O O O O O Si O O O O Si O Si O Si O O O Si O O Si O Si Si O O O O O Si O O Si Si Si Si Si O O O O O O Si Si O O O Si Si Si Si O O O O O O Si Si O O O O Hf O O Hf Hf O O Hf O O O O O Hf Hf O O Hf Hf O O Hf O O O O O Hf O O O Hf Hf Hf O O Hf O O O Hf O O O O O O O O Hf O Hf Hf Hf Hf O O O O O O O O Hf Hf Hf Hf O O O O Mg O Ti Ti O O O O Mg O Mg Ti O Mg O Ti O O O", "tags": "10011111001101001000000010101101100110010001010000011001001111001111100122122122222111111222112121112121222112121222112211221121211122121222111111111111111111111111", "positions_angstrom": [[6.154, 4.505, 9.257], [6.033, 1.217, 6.09], [3.886, 8.082, 8.406], [4.452, 4.354, 11.772], [0.147, 0.954, 14.585], [1.43, 9.244, 12.047], [10.315, 10.085, 10.043], [1.284, 1.293, 11.628], [4.447, 2.524, 7.817], [1.002, 2.716, 5.054], [3.965, 8.875, 13.128], [7.795, 1.587, 10.382], [8.086, 0.843, 7.776], [1.489, 7.642, 9.534], [3.244, 1.565, 8.346], [6.092, 9.52, 7.622], [3.803, 5.792, 12.103], [9.304, 9.105, 7.825], [6.905, 5.936, 5.819], [1.547, 9.244, 5.657], [5.449, 5.414, 8.069], [9.769, 4.477, 8.286], [0.288, 3.91, 7.186], [2.596, 6.413, 5.78], [7.773, 9.302, 10.181], [10.462, 9.365, 5.378], [9.46, 7.51, 9.966], [6.982, 0.121, 6.792], [5.632, 4.106, 12.838], [4.93, 4.076, 10.266], [2.14, 1.703, 5.668], [9.254, 3.073, 8.892], [9.717, 10.207, 14.14], [4.805, 9.402, 8.593], [7.857, 9.764, 5.724], [6.741, 3.139, 8.528], [6.196, 7.655, 11.605], [8.753, 5.523, 7.596], [1.642, 5.239, 5.182], [2.796, 1.863, 11.468], [5.622, 3.816, 5.918], [9.032, 7.354, 5.761], [8.516, 5.862, 6.032], [0.491, 10.393, 11.483], [4.952, 2.414, 6.266], [1.637, 1.125, 15.31], [9.152, 8.893, 6.19], [4.192, 6.049, 5.761], [2.104, 0.169, 5.116], [2.278, 7.878, 5.075], [9.487, 4.816, 5.171], [2.957, 1.89, 9.873], [5.134, 0.224, 14.551], [5.515, 5.344, 6.433], [2.284, 7.912, 8.158], [5.199, 9.59, 10.12], [2.138, 6.531, 7.335], [2.01, 1.713, 7.304], [9.2, 9.046, 9.439], [4.725, 10.31, 13.046], [0.36, 6.656, 10.173], [7.952, 2.131, 8.85], [3.814, 0.082, 8.184], [1.738, 9.137, 7.261], [0.139, 5.265, 9.396], [9.605, 0.113, 12.453], [7.302, 5.214, 10.074], [3.053, 3.405, 11.987], [6.413, 9.144, 11.076], [0.465, 4.179, 5.596], [3.65, 2.209, 5.319], [9.44, 6.584, 15.572], [7.298, 10.007, 22.699], [2.05, 2.996, 22.716], [4.88, 3.022, 17.292], [2.05, 10.001, 22.704], [4.493, 6.493, 22.765], [10.327, 6.49, 17.271], [5.922, 2.996, 21.224], [9.737, 3.0, 22.762], [7.297, 3.004, 22.692], [0.677, 10.002, 21.232], [9.739, 6.504, 22.756], [0.982, 6.459, 19.156], [9.286, 0.859, 17.883], [1.05, 10.094, 19.159], [0.837, 2.823, 19.019], [6.8, 1.113, 14.958], [6.449, 4.594, 14.601], [2.049, 6.504, 22.714], [4.493, 2.991, 22.76], [0.679, 3.003, 21.241], [2.349, 4.873, 18.594], [6.605, 1.002, 16.934], [10.062, 4.751, 20.947], [5.103, 10.036, 17.499], [2.086, 8.249, 20.752], [5.362, 6.206, 14.811], [9.661, 3.056, 15.863], [0.655, 4.725, 14.014], [7.334, 8.251, 20.747], [10.104, 6.789, 13.766], [10.06, 8.252, 20.941], [3.98, 1.25, 17.181], [2.089, 4.754, 20.759], [8.592, 8.252, 22.329], [3.342, 1.244, 22.337], [7.568, 1.336, 18.709], [6.443, 4.795, 16.817], [7.336, 4.759, 20.743], [2.37, 1.171, 18.645], [4.492, 9.994, 22.763], [3.707, 4.622, 16.72], [9.739, 10.002, 22.755], [8.589, 1.251, 22.326], [7.332, 1.252, 20.741], [1.277, 1.351, 16.912], [1.94, 7.059, 13.988], [10.061, 1.255, 20.942], [4.806, 1.245, 20.941], [6.245, 10.217, 19.081], [10.553, 8.836, 14.196], [4.811, 4.748, 20.95], [3.341, 8.243, 22.338], [3.463, 9.772, 18.57], [5.013, 6.398, 17.075], [8.589, 4.751, 22.329], [2.006, 8.331, 18.664], [5.923, 9.997, 21.23], [8.38, 4.793, 13.999], [9.803, 2.998, 12.217], [2.35, 10.19, 14.982], [2.086, 1.256, 20.753], [4.809, 8.245, 20.947], [6.129, 2.947, 18.945], [7.299, 6.503, 22.708], [8.622, 3.19, 18.458], [0.68, 6.502, 21.238], [5.928, 6.498, 21.235], [3.344, 4.745, 22.343], [7.443, 4.908, 18.649], [5.895, 6.211, 18.922], [3.325, 6.672, 18.203], [8.762, 6.24, 18.406], [0.898, 8.121, 17.085], [4.905, 7.113, 13.046], [6.22, 10.206, 12.32], [9.671, 3.578, 14.119], [8.587, 1.81, 12.008], [5.244, 8.295, 16.675], [7.833, 2.211, 13.605], [5.752, 2.859, 15.342], [0.591, 6.321, 11.712], [2.014, 4.21, 15.503], [3.381, 3.101, 18.764], [1.982, 5.358, 12.603], [2.07, 8.803, 13.751], [8.264, 10.236, 14.76], [7.838, 6.655, 11.141], [2.316, 2.461, 14.805], [10.111, 2.417, 17.598], [1.022, 4.825, 17.077], [8.66, 7.285, 12.716], [3.841, 0.905, 12.246]]}, "run_times": ["melt and quench of 2 cells with the learned potential PET-MAD, 64 runs (164 atoms): 3,174 to 5,339 s each on 4 vCPUs (AMD EPYC, Intel Xeon).", "r²SCAN relaxation, 128 runs (164 atoms): 105 to 850 s each on 16 vCPUs (AMD EPYC, Intel Xeon).", "HSE06 single point, 4 runs (164 atoms): 424 to 1,184 s each on 16 vCPUs (AMD EPYC, Intel Xeon)."]}